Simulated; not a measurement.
{"formula": "C16H8N4", "space_group": "P2_1/c", "property": "relaxed structure and formation energy", "method": {"name": "r²SCAN+rVV10", "program": "dft", "known_error": "On molecular and organic crystals with hydrogen in our tests, none with a Hubbard U, it put 14 formation energies 0.1 eV per atom below their measured enthalpies, and made volumes 5% too small, on average. Its competing phases and elements may have used any of our builds. Put on one zero, their energies agreed within 0.13 meV per atom in nine of ten, but about one magnetic run in fifty ended in another state."}, "notes": ["The hull is built from a list of measured and predicted phases of these elements, in the same method. Most of those were relaxed by a learned potential and then loosely by DFT, which in a few left the potential's cell as it was.", "The formation energy leaves out zero-point energy, which matters with so much hydrogen.", "The cohesive energy is relative to free atoms, and not to free molecules.", "An organic compound can lie far above the hull and still keep, since its bonds change only over high barriers.", "The groups are judged by their atoms' distances, and leave out bonds to metals.", "A label such as C1 counts that element's sites, in the structure's order.", "The formation energy is relative to graphite, H₂ molecules and N₂ molecules.", "Our list of phases has no other structure of this formula, so none was compared."], "caution": "Some of these results are doubtful; see the notes after them.", "structure": {"cell": {"a": 4.571, "b": 14.278, "c": 8.563, "beta": 88.64}, "sites": [["C", "4e", 0.0198, 0.2279, 0.2703], ["C", "4e", 0.0456, 0.0565, 0.2629], ["C", "4e", 0.1399, 0.1446, 0.3271], ["C", "4e", 0.1674, 0.5569, 0.3528], ["C", "4e", 0.186, 0.7257, 0.3442], ["C", "4e", 0.2803, 0.6402, 0.406], ["C", "4e", 0.3512, 0.5188, 0.9158], ["C", "4e", 0.4427, 0.0693, 0.4809], ["H", "4e", 0.0937, 0.2062, 0.8182], ["H", "4e", 0.2358, 0.0101, 0.8991], ["H", "4e", 0.2776, 0.7099, 0.8876], ["H", "4e", 0.4422, 0.6408, 0.4966], ["N", "4e", 0.1566, 0.5291, 0.8097], ["N", "4e", 0.3463, 0.1509, 0.4421]], "relaxed_in": "r²SCAN+rVV10", "before_relaxation": {"source": "a measured one from the Crystallography Open Database", "space_group": "P2_1/c", "cell": {"a": 4.63, "b": 14.479, "c": 8.886, "beta": 90.4}, "sites": [["C", "4e", 0.021, 0.223, 0.266], ["C", "4e", 0.0467, 0.0548, 0.2641], ["C", "4e", 0.1413, 0.1413, 0.3251], ["C", "4e", 0.1646, 0.5544, 0.3493], ["C", "4e", 0.1808, 0.7198, 0.3453], ["C", "4e", 0.2748, 0.6354, 0.4034], ["C", "4e", 0.3502, 0.519, 0.9176], ["C", "4e", 0.4434, 0.068, 0.4785], ["H", "4e", 0.0805, 0.2201, 0.8038], ["H", "4e", 0.2303, 0.0015, 0.8882], ["H", "4e", 0.2573, 0.7255, 0.8834], ["H", "4e", 0.4136, 0.6343, 0.4795], ["N", "4e", 0.1564, 0.5306, 0.8137], ["N", "4e", 0.3487, 0.1491, 0.4389]]}}, "values": {"formation_energy_eV_per_atom": 0.159, "energy_above_hull_meV_per_atom": 304, "cohesive_energy_eV_per_atom": 5.6, "band_gap_eV": 1.89, "gap_is_direct": false, "least_direct_gap_eV": 1.92, "density_g_per_cm3": 1.52, "volume_Å3_per_atom": 9.98, "magnetic_order": "none", "covalent_groups_of_non_metals_per_formula_unit": {"C16H8N4": 1}, "dimensions_of_bonding": 0, "is_polar": false, "nearest_neighbours_Å": {"C–H": 1.08, "C–N": 1.29}, "neighbours": {"C1, C4, C5 and C6": "1 H at 1.08 Å and 2 C at 1.37 to 1.41 Å (C–C–C 120 to 121°)", "C2, C3, C7 and C8": "1 N at 1.29 to 1.39 Å and 2 C at 1.40 to 1.49 Å", "H1, H2, H3 and H4": "1 C at 1.08 Å", "N1 and N2": "2 C at 1.29 to 1.39 Å (111 to 112° apart)"}, "lowest_mixture_of_other_formulas": [{"formula": "C", "share_of_atoms": 0.536}, {"formula": "NH3", "space_group": "P2_13", "share_of_atoms": 0.286, "formation_energy_eV_per_atom": -0.365, "structure_is_from": "the Materials Project"}, {"formula": "C3H6N6", "space_group": "P2_1/c", "share_of_atoms": 0.179, "formation_energy_eV_per_atom": -0.23}], "energy_above_that_mixture_meV_per_atom": 304}, "measured": ["Measured at an unlisted temperature: a = 4.630 Å, b = 14.479 Å, c = 8.886 Å and β = 90.40° (Chem.Commun., 2015; COD 7116632). The relaxed volume is 6.2% smaller. In the measured cell, the relaxed fractional coordinates put every atom but H within 0.09 Å of its measured place, and every H within 0.25 Å. A measured place of H is often rough, above all where it was found with X-rays, which hardly see H and put it too near the atom that it is bonded to.", "Measured: volume 10.64 Å³/atom (296 K, diffraction)."], "notes_on_the_results": {"notes": ["DFT reaches this structure both by itself and after a learned potential has taken the relaxation's first steps. No distortion of lower symmetry was looked for, except any that an order of spins or orbitals brings, so the crystal may be unstable against one.", "Its volume ends 6% smaller than in the measured structure from which it began. The calculation leaves out thermal and zero-point expansion.", "The strongest bonds, judged by their lengths, form separate C₁₆H₈N₄ groups, and the shortest contact between those is H–N at 2.43 Å. Between atoms other than H it is C–C at 3.28 Å.", "No moments survive from a start with parallel spins.", "The band gap is indirect, from the zone-boundary point k = (0.5, 0, 0) to a point near k = (0.1, 0, −0.4). The least direct gap lies at the zone-boundary point k = (0.5, 0, 0). Here k is in the reciprocal axes of the conventional cell.", "In our tests on crystals of molecules, so narrow a gap in r²SCAN+rVV10 was typically 25 to 40% narrower than HSE06's, which may itself be too narrow."]}, "run_times": {"relaxation_and_ground_state": ["The learned potential PET-MAD, first guess at the structure, which DFT may not use (56 atoms): 36 s on 4 vCPUs (AMD EPYC).", "r²SCAN+rVV10 single point, 2 runs (56 atoms, 16 k-points, spin-polarised): 11 to 19 s each on 16 vCPUs (Intel Xeon).", "r²SCAN+rVV10 relaxation, 4 runs (56 atoms): from 14 s (12 k-points, 11 steps) to 41 s (16 k-points, 15 steps) on 16 vCPUs (Intel Xeon), summing to 98 s.", "r²SCAN+rVV10 single point with band energies, 2 runs (56 atoms, 16 k-points): 13 s (bands at 36 k-points) and 30 s (bands at 91 k-points) on 16 vCPUs (Intel Xeon).", "Together these used 48 vCPU-minutes."]}}